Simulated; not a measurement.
{"fragment": "CCHCO", "formula": "C3HO", "covered_by": "CH3C*, 5 in the cell, or 4.8 a nm²", "face": "Ir(111)", "about": "Part of a network of reactions for the thermal atomic layer deposition of Ir on itself. The slab was cut from the crystal at rev-vdW-DF2's lattice (a = 3.859 Å), and is 11.1 Å thick, with its lowest 67% of atoms held. In rev-vdW-DF2's tests of this slab with Cl, CO and an adatom, a finer k-mesh than the energies' moved an energy of adsorption by up to 0.02 eV (1.0%), a wider cell (where the site was the same) by 0.05 eV (2.3%), and more held layers by 0.06 eV (2.9%), where the percentages are of those energies' mean size.", "method": "Plane-wave PAW DFT in our DFT code. rev-vdW-DF2 made the structures and vibrations, from starts that learned potentials proposed, and r²SCAN+rVV10, optB88-vdW and RPBE are single points on those structures. optB88-vdW is close kin to rev-vdW-DF2, so their agreement shows little. RPBE has no dispersion, so it binds large fragments too weakly, to the slab and to each other. A star marks what is adsorbed. Energies are electronic, with no zero-point energy unless they say so. PET-MAD ran with D3 dispersion. The slab is Ir96, with its lowest 64 atoms held, in a cell of 1.03 nm² by 27.5 Å, with a dipole correction. Its k-mesh is 2×2 shifted for structures and 3×3 shifted for energies, which are extrapolated from a Gaussian smearing of 0.2 eV. Each energy had a search for lower electronic states. rev-vdW-DF2's also tested for a magnet, and the other methods have spin only where it found one. In a bond or a structure the slab's atoms are marked (s) and the layer's (l), and z is from the slab's highest atom under the layer alone. Atoms count as bonded within 1.22 times the sum of their covalent radii plus 0.1 Å, and hollows of different stacking aren't told apart. Wavenumbers are with the slab held still, so by the reduced mass the stretch of a bond to one of its atoms is too low, by up to about half where that atom is much the lighter. The layer is held still too, so the stretch of a heavy atom's bond to one of its light atoms can be several times too low. The layer's copies are spectators, and whatever the equation names is added to them. Every structure has that same count, which stay whole on the slab but are arranged anew, and its energy is taken against the layer alone, as its own search arranged it, which needn't be the lowest way. What is added can squeeze the spectators into the rest of a small cell, which can cost more than on a wide face at this coverage. Only a metal atom that is added, bare or in a complex, may bond to spectators, and not if one of its ligands is their like. Any other bond to one counts as another species, and so as another step. Whether such a layer would form, or last at a process's temperature, isn't tested here.", "the_layer_alone_in_rev-vdW-DF2": {"copies_by_their_bonds": {"C to 3 Ir": 5}}, "known_errors": ["Against 9 binding energies of H, O and small molecules on Ru, Rh and Ir, derived from measurements, the mean absolute error was 0.33 eV (29% of the mean size) in rev-vdW-DF2, 0.49 (43%) in r²SCAN+rVV10, 0.33 (29%) in optB88-vdW and 0.29 (25%) in RPBE. In rev-vdW-DF2, all of them were too strong. RPBE's error is mostly that of NH₃ and two alkanes, which it binds too weakly or not at all. In rev-vdW-DF2, 7 differences between them of over 0.2 eV (0.61 on average) were 25% off, and 100% had the right sign. So rev-vdW-DF2 missed our pass mark (0.2 eV and 25%, with differences under 50% off and 85% right in sign). Trends between faces are barely tested. No measured case had a halogen, a precursor or a large ligand, or was on Mo or a compound.", "That check is of clean faces. Among spectators only two values were checked, water's binding among O on Ru and CO's barrier to burning among O on Rh (with 0.44 of a layer, against the measured 0.5), and the mean absolute error was 0.18 eV (20% of the mean size) in rev-vdW-DF2, 0.33 (37%) in r²SCAN+rVV10, 0.18 (21%) in optB88-vdW and 0.27 (30%) in RPBE. These are too few for a pass.", "A lower arrangement may exist. A fragment that is no step's reactant has seldom had such a start.", "Of 161 random states and tops on covered faces, a search twice as long from another seed found one lower by over 0.1 eV for 29 (18%), by 1.12 eV at most, and only a higher one for 25. It found one for 1 of the 2 that had none.", "In 14 random cases with no spin in the narrower cells, VASP's r²SCAN+rVV10 gave the saddles' heights over their two ends within 0.008 eV of this program's on average (1.0% of their mean size), and 0.04 eV at worst."], "search": "The learned potential PET-MAD relaxed 72 starts, and then 32 changes to the lowest. Some were set aside, as a spectator broke up (6 starts); it broke up (3 starts). Another learned potential relaxed the lowest again. DFT relaxed 4 of the proposed structures.", "reaction": "3 CH4(g) + H2O(g) → CCHCO* + 6.5 H2(g)", "its_energy_eV": {"covered": {"rev-vdW-DF2": 3.75, "r²SCAN+rVV10": 4.12, "optB88-vdW": 3.77, "RPBE": 5.18, "range": "1.43 eV, 34% of their mean size (0.37 eV without RPBE)", "signs": "agree"}, "clean": {"rev-vdW-DF2": 3.51, "r²SCAN+rVV10": 3.87, "optB88-vdW": 3.55, "RPBE": 4.65}}, "rise_from_the_clean_face_eV": {"rev-vdW-DF2": 0.25, "r²SCAN+rVV10": 0.26, "optB88-vdW": 0.22, "RPBE": 0.53, "range": "0.31 eV, 98% of their mean size (0.04 eV without RPBE)", "signs": "agree"}, "in_rev-vdW-DF2": {"bonded": "C to 3 Ir; C to 1 Ir (×2)", "bonded_on_the_clean_face": "C to 3 Ir; C to 1 Ir (×2)", "bonds_to_the_slab_Å": {"C1–Ir(s)": [1.98, 2.04, 2.08], "C2–Ir(s)": [2.21], "C4–Ir(s)": [2.07]}, "own_bonds_Å": {"C1–C2": 1.42, "C2–H3": 1.1, "C2–C4": 1.51, "C4–O5": 1.22}, "bader_charge_e": -0.64, "bader_charges_e": {"C1": -0.37, "C2": -0.08, "H3": 0.05, "C4": 0.86, "O5": -1.1}, "work_function_eV": {"the_layer_alone": 4.08, "with_it": 4.33}, "wavenumbers_cm-1": "100 201 278 300 443 486 540 593 644 822 926 1127 1273 1636 3024", "to_the_nearest_spectators_Å": ["H3–H(l) 2.08", "O5–H(l) 2.28", "H3–H(l) 2.40"], "structure_Å": "C1 0.00 0.00 1.13; C2 0.35 1.13 1.92; H3 -0.28 1.49 2.75; C4 1.79 1.58 1.91; O5 2.37 1.97 2.91; Ir(s) 1.24 -0.83 -0.16; Ir(s) -0.17 1.62 -0.17; Ir(s) -1.53 -0.75 0.02; Ir(s) 2.53 1.64 -0.02; H(l) -2.07 2.47 3.15; H(l) 4.26 0.70 2.99; H(l) 0.02 3.84 3.13"}, "run_times": ["a search for a fragment's layers with the learned potential PET-MAD (156 atoms): 2,555 s on 16 vCPUs (AMD EPYC).", "anneals by molecular dynamics, and relaxations with a learned potential, and not DFT (121 atoms): 56 s on one shared H100.", "relaxations with a learned potential, and not DFT, 2 runs (121 to 126 atoms): 1 s each on one shared H100.", "rev-vdW-DF2 relaxation of a slab in our DFT code, 8 runs (121 to 126 atoms): 77 to 428 s each on 16 vCPUs (AMD EPYC, Intel Xeon).", "rev-vdW-DF2 single point on a slab in our DFT code, with a search for lower electronic states, 3 runs (121 to 126 atoms): 74 to 1,137 s each on 16 vCPUs (AMD EPYC, Intel Xeon).", "a search for a fragment's poses with the learned potential PET-MAD (101 atoms): 564 s on 16 vCPUs (AMD EPYC).", "a search for a fragment's poses among spectators with the learned potential PET-MAD (126 atoms): 1,027 s on 16 vCPUs (Intel Xeon).", "r²SCAN+rVV10 single point on a slab in our DFT code, with a search for lower electronic states, 2 runs (121 to 126 atoms): 223 to 382 s each on 16 vCPUs (AMD EPYC).", "optB88-vdW single point on a slab in our DFT code, with a search for lower electronic states, 2 runs (121 to 126 atoms): 69 to 193 s each on 16 vCPUs (AMD EPYC, Intel Xeon).", "RPBE single point on a slab in our DFT code, with a search for lower electronic states, 2 runs (121 to 126 atoms): 62 to 74 s each on 16 vCPUs (AMD EPYC).", "rev-vdW-DF2 force constants of an adsorbate by finite differences in our DFT code (126 atoms): 1,109 s on 16 vCPUs (AMD EPYC)."]}